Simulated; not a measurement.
{"formula": "C6H24Cl6N3Sb", "space_group": "P-1", "property": "effective masses", "method": {"name": "r²SCAN+rVV10 without spin–orbit coupling or phonons, as the bare bands' conductivity masses, averaged over each edge's carriers at 300 K", "program": "The DFT code and BoltzTraP2 26.3.1"}, "notes": ["A carrier's mass is the harmonic mean over directions.", "The distance to the next band is the least at one k-point, among the states within 0.1 eV of the edge.", "A density-of-states mass gives the effective density of states at 300 K, and can lie under the conductivity mass where a band isn't parabolic.", "Spin–orbit coupling on its heavy atoms can change the masses markedly.", "Values are capped at 50 mₑ. A heavier mass is only rough, and the interpolation's noise can make it far too light.", "Coordinates of k are in the reciprocal axes of the conventional cell.", "The remaining notes are on the crystal's structure and ground state.", "In a crystal of molecules, the gap in r²SCAN+rVV10 was typically 35 to 45% narrower than by G₀W₀ in our tests."], "structure": {"cell": {"a": 9.456, "b": 9.834, "c": 10.833, "alpha": 66.04, "beta": 77.92, "gamma": 77.37}, "sites": [["N", "2i", 0.0494, 0.4227, 0.3526], ["N", "2i", 0.3184, 0.0375, 0.6982], ["N", "2i", 0.4469, 0.5807, 0.6485], ["H", "2i", -0.0034, 0.6618, 0.6502], ["H", "2i", 0.0435, 0.4798, 0.8954], ["H", "2i", 0.0376, 0.509, 0.6157], ["H", "2i", 0.0713, 0.6596, 0.0176], ["H", "2i", 0.0623, 0.3241, 0.847], ["H", "2i", 0.1197, 0.3768, 0.425], ["H", "2i", 0.1828, 0.5842, 0.232], ["H", "2i", 0.1718, 0.0414, 0.8702], ["H", "2i", 0.2046, 0.4269, 0.1841], ["H", "2i", 0.2549, 0.9774, 0.679], ["H", "2i", 0.3082, 0.7756, 0.9212], ["H", "2i", 0.276, 0.5453, 0.8929], ["H", "2i", 0.2945, 0.1495, 0.637], ["H", "2i", 0.326, 0.8501, 0.0405], ["H", "2i", 0.3136, 0.3711, 0.8721], ["H", "2i", 0.3395, 0.1035, 0.8528], ["H", "2i", 0.3713, 0.6755, 0.6419], ["H", "2i", 0.3957, 0.5135, 0.6239], ["H", "2i", 0.3948, 0.3928, 0.9937], ["H", "2i", 0.4256, 0.5928, 0.2159], ["H", "2i", 0.4262, 1.0007, 0.6699], ["H", "2i", 0.4721, 0.8434, 0.9093], ["H", "2i", 0.4598, 0.4183, 0.1946], ["H", "2i", 0.4632, 0.39, 0.4243], ["Sb", "2i", 0.1725, 0.9854, 0.3533], ["C", "2i", 0.0161, 0.5958, 0.1173], ["C", "2i", 0.1254, 0.509, 0.2162], ["C", "2i", 0.2899, 0.0179, 0.8447], ["C", "2i", 0.3533, 0.8617, 0.9341], ["C", "2i", 0.361, 0.4504, 0.8924], ["C", "2i", 0.491, 0.5021, 0.7875], ["Cl", "2i", 0.0289, 0.8102, 0.3318], ["Cl", "2i", 0.1431, 0.8029, 0.6681], ["Cl", "2i", 0.2007, 0.1277, 0.1107], ["Cl", "2i", 0.2612, 0.4036, 0.5648], ["Cl", "2i", 0.3613, 0.1535, 0.3692], ["Cl", "2i", 0.3913, 0.8066, 0.3364]], "relaxed_in": "r²SCAN+rVV10", "starting_structure": "a calculated one from the Materials Project"}, "values": {"electron_mass_mₑ": 10, "electron_masses_by_direction_mₑ": {"along [1−10]": 3.5, "at 7° from [11−1]": "over 50", "at 17° from c": "over 50"}, "electron_density_of_states_mass_mₑ": 9.6, "effective_density_of_conduction_states_at_300_K_per_cm3": 7.5e+20, "conduction_bottom_at": "zone-boundary point k = (0.5, 0, 0)", "distance_to_the_next_conduction_band_eV": 0.19, "hole_mass_mₑ": 24, "hole_masses_by_direction_mₑ": {"at 8° from a": 10, "at 19° from the normal to the ac plane": "over 50", "at 21° from [011]": "over 50"}, "hole_density_of_states_mass_mₑ": 11, "effective_density_of_valence_states_at_300_K_per_cm3": 8.9e+20, "valence_top_at": "zone-boundary point k = (0.5, 0, 0.5)", "distance_to_the_next_valence_band_eV": 0.11}, "ground_state": {"method": "r²SCAN+rVV10", "program": "dft", "energy_above_hull_meV_per_atom": 38, "magnetic_order": "none"}, "notes_on_the_results": {"notes": ["The conduction band comes within 0.02 eV of its bottom at the zone-boundary point k = (0.5, 0, 0.5) too.", "Electrons, whose edge lies at the zone-boundary point k = (0.5, 0, 0): 3.46 mₑ along [1−10], 130 at 7° from [11−1] and 350 at 17° from c, with a harmonic mean of 10.0. Their band comes within 0.02 eV of that edge at the zone-boundary point k = (0.5, 0, 0.5), where the gap counts as direct. Their density-of-states mass, with all bands and valleys, is 9.61 mₑ. At the edge's own wavevector, the next band lies 0.28 eV higher. Among the states within 0.1 eV of the edge, that vertical distance falls to about 0.19 eV.", "Holes, whose edge lies at the zone-boundary point k = (0.5, 0, 0.5): 10.3 mₑ at 8° from a, 54 at 19° from the normal to the ac plane and 150 at 21° from [011], with a harmonic mean of 24.5. Their density-of-states mass, with all bands and valleys, is 10.8 mₑ. At the edge's own wavevector, the next band lies 0.14 eV lower. Among the states within 0.1 eV of the edge, that vertical distance falls to about 0.11 eV."], "on_the_method": {"known_error": "We have no test on crystals of molecules or on bands as narrow as its electrons' and holes', whose masses depend strongly on the functional, and whose real carriers often hop as small polarons."}}, "run_times": {"this_property": ["r²SCAN+rVV10 single point with band energies, 5 runs (80 atoms, 12 k-points): from 6 s (bands at 1 k-point) to 3.5 min (bands at 320 k-points) on 16 vCPUs, summing to 6.5 min.", "BoltzTraP2, band interpolation and Boltzmann transport (80 atoms, 5 bands, 270 irreducible k-points): 3 s on 4 vCPUs (AMD EPYC).", "Together these used 1.7 vCPU-hours."]}}